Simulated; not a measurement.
{"formula": "PbZn2F6", "space_group": "P-31m", "property": "relaxed structure and formation energy", "method": {"name": "r²SCAN", "program": "dft", "known_error": "On oxides and halides in our tests, it missed measured formation enthalpies by 0.07 eV per atom and volumes by 1% on average. Its competing phases and elements may have used any of our builds. Put on one zero, their energies agreed within 0.13 meV per atom in nine of ten, but about one magnetic run in fifty ended in another state."}, "notes": ["A learned potential took the relaxation's first steps, and DFT finished it. No distortion of lower symmetry was looked for, except any that an order of spins or orbitals brings, so the crystal may be unstable against one.", "The values with spin–orbit coupling rest on a further run, with no atom moved. All the others leave it out. In our tests on four compounds of Pb, formation energies lay 0.12 eV per atom below measured enthalpies on average without the coupling, and 0.03 below with it.", "The hull is built from a list of measured and predicted phases of these elements, in the same method. Most of those were relaxed by a learned potential and then loosely by DFT, which in a few left the potential's cell as it was.", "Without spin–orbit coupling, which lowers free atoms of Tl, Pb, Bi and Po, the cohesive energy is too high.", "The formation energy is relative to fcc Pb, hcp Zn and F₂ molecules.", "Our list of phases has no other structure of this formula, so none was compared.", "Without spin–orbit coupling, the gap in r²SCAN of a halide of Tl or Pb is typically about 10% too narrow.", "With spin–orbit coupling a gap in r²SCAN is usually too narrow, so it needn't be nearer the real one than the gap without."], "structure": {"cell": {"a": 5.344, "c": 5.24}, "sites": [["Pb", "1a", 0, 0, 0], ["Zn", "2d", "1/3", "2/3", 0.5], ["F", "6k", 0.3683, 0, 0.2871]], "relaxed_in": "r²SCAN", "before_relaxation": {"source": "a calculated one from the Alexandria database", "space_group": "P-31m", "cell": {"a": 5.452, "c": 5.277}, "sites": [["Pb", "1a", 0, 0, 0], ["Zn", "2d", "1/3", "2/3", 0.5], ["F", "6k", 0.366, 0, 0.2863]]}}, "values": {"formation_energy_eV_per_atom": -2.573, "energy_above_hull_meV_per_atom": 10, "cohesive_energy_eV_per_atom": 3.8, "band_gap_eV": 4.58, "gap_is_direct": false, "least_direct_gap_eV": 5.14, "density_g_per_cm3": 5.79, "volume_Å3_per_atom": 14.4, "magnetic_order": "none", "formation_energy_with_spin_orbit_eV_per_atom": -2.53, "band_gap_with_spin_orbit_eV": 4.26, "least_direct_gap_with_spin_orbit_eV": 4.69, "dimensions_of_bonding": 3, "is_polar": false, "nearest_neighbours_Å": {"Zn–F": 2.03, "Pb–F": 2.48}, "neighbours": {"Pb": "6 F at 2.48 Å [PbF₆ octahedron, angles 87 to 93°]", "Zn": "6 F at 2.03 Å [ZnF₆ octahedron, angles 81 to 94°]", "F": "2 Zn at 2.03 Å (99° apart) and 1 Pb at 2.48 Å"}, "shortest_distances_of_other_pairs_Å": {"Zn–Zn": 3.09}, "lowest_mixture_of_other_formulas": [{"formula": "ZnF2", "space_group": "P4_2/mnm", "share_of_atoms": 0.5, "formation_energy_eV_per_atom": -2.591, "structure_is_from": "the Materials Project"}, {"formula": "Pb2ZnF6", "space_group": "P4_2/ncm", "share_of_atoms": 0.5, "formation_energy_eV_per_atom": -2.576, "structure_is_from": "the Materials Project"}], "energy_above_that_mixture_meV_per_atom": 10}, "notes_on_the_results": {"notes": ["Through its 6 F, Pb shares corners with 12 Zn. Through its 6 F, Zn shares edges with 3 Zn, and corners with 6 Pb.", "The relaxed crystal is itself among the listed phases, one from Alexandria.", "No moments survive from a start with parallel spins.", "The band gap is indirect, from a point near k = (0.33, 0.33, 0.23) to A. The least direct gap lies at a point near k = (0.08, 0, 0.5). Here k is in the reciprocal axes of the conventional cell."]}, "run_times": {"relaxation_and_ground_state": ["The learned potential PET-MAD, first guess at the structure, which DFT may not use (9 atoms): 9 s on 4 vCPUs (Intel Xeon).", "r²SCAN single point, 3 runs (9 atoms): from 6 s (4×4×4 k-mesh) to 11 s (81 k-points, spin-polarised) on 4 vCPUs (Intel Xeon 6975P-C), summing to 25 s.", "r²SCAN relaxation (9 atoms, 81 k-points, 7 steps): 6 s on 4 vCPUs (AMD EPYC).", "r²SCAN single point with band energies, 3 runs (9 atoms, 81 k-points): from 7 s (bands at 21 k-points) to 9 s (bands at 27 k-points) on 4 vCPUs (Intel Xeon), summing to 24 s.", "r²SCAN+SOC single point with band energies, 2 runs (9 atoms, 4×4×4 k-mesh): 9 s (bands at 11 k-points) and 20 s (with a search for the band edges over many further k-points) on 4 vCPUs (Intel Xeon).", "Together these used 6.2 vCPU-minutes."]}}